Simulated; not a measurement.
{"material": "amorphous As₂₇Se₄₃S₃₀", "nominal_atomic_percent": {"As": 27.0, "S": 30.0, "Se": 43.0}, "how_its_cells_were_made": "A learned potential (a NEP) cooled 6 melts of about 100 atoms (starting temperature 1200 K) at 0.7 K/ps, under 0.3 GPa, and another, PET-MAD, annealed them. VASP, in r²SCAN+rVV10 without spin, then relaxed each glass's atoms and volume at 0 K. The melts were cooled under a load, which was chosen to bring six trial glasses near their measured densities. So fast a quench leaves more disorder than a real glass has, and the composition may really crystallise or unmix.", "cells": 6, "density": {"method": "The volume that VASP's r²SCAN+rVV10 gave after the learned potential's quench.", "known_error": "It was about 4% under the measured density in 32 chalcogenide glasses and films.", "g_per_cm3": 3.75}, "thermal_conductivity": {"method": "Calculated by the harmonic theory of Allen and Feldman, in r²SCAN+rVV10 without spin, by our plane-wave PAW DFT code. That relaxed each cell's atoms again at its volume, to 0.003 eV/Å, and found its force constants by perturbation theory, at 300 eV and Γ. They were interpolated to 4×4×4 wavevectors, with the long-ranged forces of the Born charges. Those forces are left out in cell 2, where the filled and empty levels at that k-point, which may be a defect's, lie within 0.5 eV, and the levels there are smeared by 0.05 eV. A mode's diffusivity sums its couplings to the others by the heat flux, and we gave that sum's delta function a Gaussian's standard deviation of 0.42 to 0.47 meV, which is four spacings of the lower half of the modes. The modes have Bose–Einstein statistics, and the structure is frozen at every temperature. Anharmonicity, the long free paths of sound waves, any electrons' heat and a film's interfaces are left out.", "known_error": "It usually reads low, and it failed its check on changes. For about 35 chalcogenide glasses and films at room temperature, it gave a median of about 0.75 of the measured value, and 0.6 to 1.15 for eight in ten. Most bulk selenides read about 0.7, as did Ge₂Sb₂Te₅, the best-measured film, while one laboratory's films and two Te-rich glasses mostly read high. It followed the changes among bulk Ge–Ga–Se glasses, but among like tellurides it did worse than assuming none. Other temperatures are unchecked, and many such glasses soften or crystallise below 600 K.", "numerical_tests": "In tests on about ten chalcogenide cells, another k-point moved the value at 300 K by up to 4%, and the recommended 500 eV by about 1% at most. Leaving out the Born charges' forces lowered it by 2 to 6%. VASP's force constants, with our own sum, gave 7% more in one cell. Twice the atoms moved GeSe₂'s by −1 ± 3%.", "cautions": ["Some of these results are doubtful; see the notes after them."], "at_300_k_w_per_m_k": 0.145, "its_standard_error_over_the_cells": 0.005, "by_cell_at_300_k_w_per_m_k": {"1": 0.137, "2": 0.142, "3": 0.133, "4": 0.155, "5": 0.164, "6": 0.141}, "thermal_diffusivity_at_300_k_mm2_per_s": 0.106, "by_temperature_w_per_m_k": {"100 K": 0.133, "150 K": 0.14, "200 K": 0.143, "250 K": 0.144, "300 K": 0.145, "400 K": 0.146, "500 K": 0.147, "600 K": 0.147}, "notes_on_the_results": {"cautions": ["In cells 2 and 3, some interpolated modes away from Γ are imaginary, and are left out."]}}, "minimum_thermal_conductivity": {"method": "Cahill and Pohl's formula, for comparison, with the speeds of sound from Voigt's averages of VASP's r²SCAN+rVV10 elastic constants. For those a learned potential proposed how the ions follow a strain.", "known_error": "It reads high. For about 35 chalcogenides, the value at 300 K was a median 1.3 times the measured one, and 1.1 to 2.1 for eight in ten. Such cells' Young's moduli average about 14% under the measured ones, so the speeds are probably a little low.", "longitudinal_and_transverse_speeds_km_per_s": [2.23, 1.17], "at_300_k_w_per_m_k": 0.27, "at_high_temperature_w_per_m_k": 0.27}, "thermodynamics": {"method": "Our harmonic sums over the same r²SCAN+rVV10 modes of our DFT code, at constant volume.", "known_error": "They weren't checked against measurements. They leave out anharmonicity, expansion, the glass transition and the configurational entropy.", "heat_capacity_j_per_g_k": {"100 K": 0.251, "150 K": 0.305, "200 K": 0.335, "250 K": 0.353, "300 K": 0.363, "400 K": 0.374, "500 K": 0.38, "600 K": 0.383}, "vibrational_entropy_at_300_k_j_per_k_and_mole_of_atoms": 39.0, "zero_point_energy_mev_per_atom": 31.0}, "vibrations": {"method": "Our sums over the same harmonic r²SCAN+rVV10 modes and Allen–Feldman diffusivities of our DFT code, with the cells pooled. A participation ratio is 1 where all atoms share a mode's energy equally.", "known_error": "They weren't checked against measurements. In four cells of various glasses, VASP's wavenumbers agreed within about 5 cm⁻¹ (root mean square). So small a cell describes the lowest band poorly, and overstates a localised mode's participation ratio.", "columns": ["per cent of the modes", "their mean diffusivity in mm²/s", "per cent of the conductivity at 300 K", "their mean participation ratio at Γ", "per cent of the infrared intensity at Γ, by the Born charges of cells 1, 3, 4, 5 and 6"], "by_wavenumber_per_cm": {"0 to 50": [16.3, 0.298, 49.1, 0.45, 1.2], "50 to 100": [22.6, 0.154, 34.8, 0.42, 3.8], "100 to 150": [15.4, 0.066, 10.0, 0.29, 5.0], "150 to 200": [7.8, 0.017, 1.3, 0.1, 5.5], "200 to 250": [11.6, 0.02, 2.1, 0.1, 28.2], "250 to 300": [8.8, 0.014, 1.1, 0.08, 13.9], "300 to 350": [7.9, 0.016, 1.0, 0.06, 26.6], "350 to 400": [8.3, 0.009, 0.6, 0.05, 14.0], "400 to 450": [0.4, 0.001, 0.0, 0.03, 0.3], "450 to 500": [0.5, 0.001, 0.0, 0.02, 1.2], "500 to 550": [0.2, 0.0, 0.0, 0.02, 0.3]}}, "dielectric_response": {"method": "Perturbation theory in r²SCAN+rVV10 by our DFT code, on one shifted k-point, with the ions' part from the harmonic modes at Γ. One soft mode can dominate that part in a cell, so these are medians over cells 1, 3, 4, 5 and 6.", "known_error": "These weren't checked against measurements, and defect levels in a quenched cell's gap can inflate them. In 99 chalcogenide cells the electronic constant was a median 6% above that of a method in VASP, and the static one 9%.", "electronic_dielectric_constant": 7.02, "static_dielectric_constant": 9.25, "mean_born_charges_e": {"As": 1.79, "S": -0.9, "Se": -0.51}}, "run_times": ["r²SCAN+rVV10 relaxation, perturbation theory with a field and Allen–Feldman sums in our DFT code, 5 runs (97 to 103 atoms): 658 to 1,217 s each on 16 vCPUs (AMD EPYC).", "r²SCAN+rVV10 relaxation, perturbation theory and Allen–Feldman sums in our DFT code (103 atoms): 953 s on 16 vCPUs (AMD EPYC)."]}